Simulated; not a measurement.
{"formula": "K2S3", "space_group": "Cmc2_1", "property": "lattice thermal conductivity", "of": {"temperature_K": 600}, "method": {"name": "the phonons' Boltzmann equation with three-phonon, four-phonon and isotope scattering, and wave-like tunnelling between branches, on forces from r²SCAN+rVV10", "program": "The DFT code, phono3py 4.13 and FourPhonon 1.3, with our own scripts for the force constants", "known_error": "In our tests near 300 K, some in PBEsol, crystals that were too anharmonic for this method or had imaginary modes came out at 0.3 to 4 times the measured value."}, "notes": ["An element's sites are numbered in the order in which the structure lists them.", "Wavevectors q are in the reciprocal axes of the conventional cell.", "The remaining notes are on the crystal's structure and ground state.", "The gap in r²SCAN+rVV10 is typically 20 to 30% too narrow, by our tests."], "caution": "Some of these results are doubtful; see the notes after them.", "structure": {"cell": {"a": 7.263, "b": 9.904, "c": 7.325}, "sites": [["K", "4a", 0, 0.077, 0], ["K", "4a", 0, 0.395, 0.2266], ["S", "4a", 0, 0.2956, 0.6811], ["S", "8b", 0.2298, 0.341, 0.8424]], "relaxed_in": "r²SCAN+rVV10", "starting_structure": "a measured one from the Crystallography Open Database"}, "values": {"conductivity_W_per_m_K": null}, "ground_state": {"method": "r²SCAN+rVV10", "program": "dft", "energy_above_hull_meV_per_atom": 0, "magnetic_order": "none"}, "notes_on_the_results": {"notes": ["The conductivity isn't settled, since in displacements as large as thermal motion's at 600 K the cubic forces are 34.7% of the harmonic ones, and we trust force constants of the lattice at rest only up to 30%. The fitted force constants give no imaginary phonon.", "Its phonons' widths are on average 9.6% of their frequencies, where we trust this perturbation theory only up to 8%. Without four-phonon scattering, whose calculated rates are unsure once they are so high, the mean width would be 5.2%. The solution itself came to 0.67 W/(m K), as a mean over directions. That and the figures below may be far off, and count as no values. In our tests, crystals that were too anharmonic mostly came out at 0.4 to 0.9 times their measured conductivities, but CuI at 4 times. The force constants were fitted to the forces in 142 randomly displaced supercells, with Born charges found by perturbation theory with r²SCAN.", "By direction, the solution came to 0.76 W/(m K) along a, 0.69 along b and 0.56 along c.", "The heat capacity is 1.54 MJ/(m³ K). In displacements as large as classical thermal motion's, the cubic forces are 35% of the harmonic ones. The strongest bonds set that figure, which says little of a loosely held atom. Over all the modes, most of which carry little heat, the phonons' widths are on average 9.6% of their frequencies, and would be 5.2% without four-phonon scattering. Four-phonon collisions make 19% of the scattering of those that carry the heat.", "Half of the heat is carried by phonons below 45 cm⁻¹, and nine tenths below 94, in a spectrum that reaches 467 and whose widest gap runs from 252 to 445. Half is carried by free paths of over 4.6 nm, in modes that hold 1.2% of the heat capacity. Half is carried by phonons that are faster than 2.2 km/s, and half by those that live longer than 1.8 ps. These medians follow whichever modes still carry the heat, so more scattering can raise them.", "By frequency, in steps of 20 cm⁻¹ from zero, the shares of the heat are 14, 29, 27, 15, 6, 3 and 3%, with 3% above 140. By branch, counted from the lowest at each wavevector, the first 6 carry 30, 21, 28, 4, 4 and 1%, and the other 24 together 12%.", "These are the 8 modes with the largest shares of the heat on this mesh of 810 wavevectors, each with its number of equivalent wavevectors, its frequency, speed and lifetime, and their joint share: branch 3 at q = (1/9, 0, 0), ×2, 22 cm⁻¹, 4.3 km/s, 12 ps, 3.1%; branch 3 at q = (0, 1/5, 1/9), ×4, 33 cm⁻¹, 3.9 km/s, 5.7 ps, 2.6%; branch 3 at q = (1/9, 1/5, 1/9), ×8, 41 cm⁻¹, 4.1 km/s, 2.3 ps, 2.0%; branch 1 at q = (0, 0, 1/9), ×2, 11 cm⁻¹, 2.2 km/s, 28 ps, 1.9%; branch 1 at q = (1/9, 1/5, 0), ×4, 17 cm⁻¹, 2.2 km/s, 13 ps, 1.9%; branch 3 at q = (0, 1/5, 0), ×2, 26 cm⁻¹, 3.8 km/s, 6.5 ps, 1.9%; branch 3 at q = (0, 0, 1/9), ×2, 19 cm⁻¹, 3.8 km/s, 8.7 ps, 1.7%; branch 3 at q = (1/9, 0, 1/9), ×4, 31 cm⁻¹, 4.2 km/s, 3.6 ps, 1.6%. The modes nearest Γ also stand for the longer waves that the mesh misses, so their shares, and those of the lowest frequencies, depend on the mesh. The four-phonon rates are sampled at random, so the lifetime and share of a mode that is scattered mostly that way can be far off.", "It would be 24% higher without four-phonon scattering, the same with one isotope of each element, and the same by relaxation times, which treat every collision as resisting the flow. Tunnelling between modes gives 35% of it, or 0.23 W/(m K), which is left out of the shares of the heat above. Our own correction for the longest sound waves, which phono3py's mesh samples poorly, gives 8% of the conductivity. In grains of 100 nm, whose walls scatter every phonon, it is 0.63 W/(m K), or 94% as much. That includes 0.23 W/(m K) of tunnelling, which was calculated again with the walls' scattering added to the modes' widths. Of the heat in those grains, tunnelling aside, half is carried below 48 cm⁻¹ and nine tenths below 98, and the lowest three branches carry 77%. With tunnelling, the conductivity within such a grain is 0.72 W/(m K) along a, 0.64 along b and 0.52 along c. Tunnelling isn't calculated again for the mean values without four-phonon scattering and with one isotope of each element, but is held at 0.23 W/(m K).", "By the fitted force constants, the lowest optical mode at Γ is 64 cm⁻¹, moving the atoms mostly along b, with 51% of its kinetic energy on S (37% on S2 and 15% on S1) and 49% on K (26% on K1 and 22% on K2); and the lowest mode of the waves that double the cell, at q = (1/2, 1/2, 0), is 47 cm⁻¹, with 53% of its kinetic energy on S (35% on S2 and 18% on S1) and 47% on K (29% on K2 and 19% on K1). A mode can be low because its atoms are heavy, so these shares needn't show which atom is held most loosely.", "At 600 K its phonons are strongly damped. Heat then also shifts their frequencies, which is left out, and can change the value by a third or more.", "A separate calculation of its harmonic spectrum, by frozen waves, found no imaginary mode at its own wavevectors.", "The remaining notes are on the crystal's structure and ground state.", "Learned potentials relaxed some other structures of this formula and put them higher, and DFT didn't calculate them, so one may still be lower."]}, "run_times": {"this_property": ["Drawing of randomly displaced supercells: 1 s on 4 vCPUs (Intel Xeon).", "r²SCAN+rVV10 single point, 146 runs: from 6 s (30 atoms, 2×2×2 k-mesh) to 24 s (50 atoms, 18 k-points) on 16 vCPUs, summing to 25 min.", "r²SCAN DFPT permittivity and Born charges with their ground state (10 atoms, 60 k-points, further k-points of its own for the field's response): 18 s on 16 vCPUs (AMD EPYC).", "phono3py and FourPhonon, phonon Boltzmann transport with three-phonon scattering and randomly sampled four-phonon processes, after a fit of force constants to given forces (10 atoms, 810 three-phonon q-points): 3.7 min on 16 vCPUs (AMD EPYC).", "Together these used 7.8 vCPU-hours."]}}